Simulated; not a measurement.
{"formula": "RbAu(IO3)4", "space_group": "C2", "property": "orbital make-up of the electronic states", "method": {"name": "r²SCAN, with Löwdin's projections of the states", "program": "our DFT code", "known_error": "In our tests on 61 crystals, our DFT code and VASP agreed within 0.05 eV on a centre and 1 point on a share nine times in ten, but another choice of orbitals often changes a share by 10 to 60% of itself, and typically moves a centre by 0.1 eV, or by 0.3 for an early metal's d and 0.7 for a metal's p."}, "notes": ["Our DFT code projects the states on free atoms' orbitals, made orthogonal by Löwdin's method, and our own script averages over energy, so counts and shares are approximate.", "A shell's centre is the mean energy of the middle 80% of its filled states, over all its element's atoms, and its marks are the means around their 10% and 90% points. Its count includes its share of the bonds, so a formally empty shell has one too.", "What a shell has below the lowest energy that is counted, as in the 2s bands of N, O and F, is left out, so its count can be short.", "Energies are from the valence-band top, and states are counted down to −12 eV, or −17 for Rb 4p. A shell may have gaps between its marks, so its centre is a mean and needn't be a level. Weight in a distant band can pull a mark far out, and the centre too.", "The shares of the highest filled and the lowest empty state are means over any states that are degenerate with them. Those within 0.3 eV can differ, since a flatter band nearby can outweigh that state.", "The rest of the states lies in shells that aren't named, such as most elements' outer s, or in no orbital, as between the atoms. Most metals' empty p shells aren't projected on, so their neighbours' counts and shares take in part of that weight.", "These states are calculated without spin–orbit coupling, which would split Au 5d, I 5p and Rb 4p.", "The remaining notes are on the crystal's structure and ground state.", "In our tests on compounds of Rh, Ir, Pd, Pt or Au with oxygen or a halogen, the gap in r²SCAN was typically 30 to 50% narrower than HSE06's, which may itself be too wide."], "values": {"filled_shells": {"Rb 4p": {"electrons_per_atom": 6.0, "centre_eV": -7.93, "lower_mark_eV": -8.0, "upper_mark_eV": -7.7}, "Au 5d": {"electrons_per_atom": 8.8, "centre_eV": -3.34, "lower_mark_eV": -6.2, "upper_mark_eV": -0.8}, "I 5p": {"electrons_per_atom": 2.3, "centre_eV": -4.81, "lower_mark_eV": -7.6, "upper_mark_eV": -1.9}, "O 2p": {"electrons_per_atom": 4.9, "centre_eV": -2.19, "lower_mark_eV": -5.7, "upper_mark_eV": -0.4}}, "shares_within_0.3_eV_of_the_valence_band_top_percent": {"O 2p": 81, "Au 5d": 9, "I 5p": 4, "the rest": 6}, "shares_within_0.3_eV_of_the_conduction_band_bottom_percent": {"O 2p": 46, "Au 5d": 35, "I 5p": 9, "the rest": 9}, "shares_of_the_highest_filled_state_percent": {"O 2p": 79, "Au 5d": 16, "I 5p": 1, "the rest": 3}, "shares_of_the_lowest_empty_state_percent": {"O 2p": 45, "Au 5d": 35, "I 5p": 10, "the rest": 10}}, "structure": {"cell": {"a": 13.637, "b": 5.549, "c": 8.395, "beta": 108.8}, "sites": [["Rb", "2a", 0, 0.0008, 0], ["Au", "2b", 0, 0.1697, 0.5], ["I", "4c", 0.1544, 0.4753, 0.3453], ["I", "4c", 0.1782, 0.4261, 0.833], ["O", "4c", 0.0297, 0.5481, 0.1996], ["O", "4c", 0.1007, 0.1513, 0.7307], ["O", "4c", 0.1185, 0.1665, 0.409], ["O", "4c", 0.15, 0.6371, 0.5292], ["O", "4c", 0.199, 0.3009, 0.04], ["O", "4c", 0.2025, 0.8355, 0.1973]], "relaxed_in": "r²SCAN", "starting_structure": "a measured one from the Crystallography Open Database"}, "ground_state": {"method": "r²SCAN", "program": "our DFT code", "energy_above_hull_meV_per_atom": 0, "magnetic_order": "none"}, "notes_on_the_results": {"notes": ["The highest energy at which Rb 4p holds most of the states is −7.86 eV, and the next band begins 0.80 eV above that."]}, "run_times": {"this_property": ["Our DFT code, r²SCAN single point with density of states (18 atoms, 100 k-points, 847-point k-mesh for the density of states): 84 s on 16 vCPUs (AMD EPYC)."]}}